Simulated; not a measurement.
{"formula": "CuB2S4O16", "space_group": "P-1", "property": "lattice thermal conductivity", "of": {"temperature_K": 600}, "method": {"name": "the phonons' Boltzmann equation with three-phonon, four-phonon and isotope scattering but none by spins, and wave-like tunnelling between branches, on forces from r²SCAN", "program": "The DFT code, phono3py 4.13 and FourPhonon 1.3, with our own scripts for the force constants", "known_error": "In our tests near 300 K, some in PBEsol, crystals that were too anharmonic for this method or had imaginary modes came out at 0.3 to 4 times the measured value."}, "notes": ["The forces are those of the ferromagnetic state that was calculated, at 0 K. Heat that the spins carry is left out, and so is their scattering of phonons. That scattering would lower the lattice's part, above all where the spins are disordered. In our test at 300 K, MnF₂, MnO and MnTe, and NiO and Fe₂O₃ with a U, came out at 0.7 to 1.4 times their measured conductivities, but Cr₂O₃ at 3.4 times.", "An element's sites are numbered in the order in which the structure lists them.", "Wavevectors q are in the reciprocal axes of the conventional cell.", "The remaining notes are on the crystal's structure and ground state.", "r²SCAN can choose the wrong magnetic order, or give one to a crystal that really has none."], "caution": "Some of these results are doubtful; see the notes after them.", "values": {"conductivity_W_per_m_K": null}, "structure": {"cell": {"a": 5.305, "b": 7.218, "c": 7.93, "alpha": 73.13, "beta": 70.89, "gamma": 85.53}, "sites": [["Cu", "1a", 0, 0, 0], ["B", "2i", 0.0976, 0.2751, 0.4642], ["S", "2i", 0.092, 0.42, 0.7502], ["S", "2i", 0.2818, 0.9918, 0.2947], ["O", "2i", 0.091, 0.072, 0.1966], ["O", "2i", 0.0826, 0.7351, 0.1049], ["O", "2i", 0.1062, 0.4221, 0.2917], ["O", "2i", 0.1802, 0.7944, 0.4338], ["O", "2i", 0.2139, 0.3558, 0.5725], ["O", "2i", 0.2817, 0.1201, 0.4176], ["O", "2i", 0.3003, 0.4877, 0.7926], ["O", "2i", 0.4516, 0.0328, 0.8121]], "relaxed_in": "r²SCAN", "starting_structure": "a measured one from the Crystallography Open Database"}, "ground_state": {"method": "r²SCAN", "program": "dft", "energy_above_hull_meV_per_atom": 0, "magnetic_order": "ferromagnetic", "kind_of_order_is_decided_in_this_method": false}, "notes_on_the_results": {"notes": ["The conductivity isn't settled, since the calculation gives its phonons a mean width of 11.1% of their frequencies, which is too wide for the method, whose limit is 8%. That width may be the method's error, since the crystal has stiff bonds, with phonons up to 1408 cm⁻¹, and where such bonds swing, as in a molecular ion, this method can overstate four-phonon scattering. Without four-phonon scattering, whose calculated rates are unsure once they are so high, the mean width would be 3.4%. The fitted force constants give no imaginary phonon.", "The solution itself came to 1.23 W/(m K), as a mean over directions. That and the figures below may be far off, and count as no values. In our tests, crystals that were too anharmonic mostly came out at 0.4 to 0.9 times their measured conductivities, but CuI at 4 times. The force constants were fitted to the forces in 142 randomly displaced supercells, with Born charges found by perturbation theory with PBEsol+U, on the crystal as relaxed in that, with a U of 7 eV on Cu.", "By direction, the solution came to 0.80 W/(m K) along a, 1.69 along b and 1.22 along c, and its principal values are 0.73, 1.22 and 1.73. The lowest lies 3° from the normal to b and c.", "The heat capacity is 2.85 MJ/(m³ K). In displacements as large as classical thermal motion's, the cubic forces are 18% of the harmonic ones. The strongest bonds set that figure, which says little of a loosely held atom. Over all the modes, most of which carry little heat, the phonons' widths are on average 11.1% of their frequencies, and would be 3.4% without four-phonon scattering. Four-phonon collisions make 45% of the scattering of those that carry the heat.", "Half of the heat is carried by phonons below 108 cm⁻¹, and nine tenths below 907, in a spectrum that reaches 1408 and whose widest gap runs from 1216 to 1341. Half is carried by free paths of over 0.89 nm, in modes that hold 2.7% of the heat capacity. Half is carried by phonons that are faster than 2.3 km/s, and half by those that live longer than 0.46 ps. These medians follow whichever modes still carry the heat, so more scattering can raise them. Those figures are of the mean over directions. In the worst one, half of the heat is carried by modes that hold 0.38% of the heat capacity, and the carriers' velocities have a median component that way of 1.8 km/s, and their lifetimes a median of 0.92 ps. In the best, those are 3.3%, 1.7 km/s and 0.38 ps.", "By frequency, in steps of 200 cm⁻¹ from zero, the shares of the heat are 61, 15, 6, 7, 4 and 6%, with 1% above 1200. By branch, counted from the lowest at each wavevector, the first 6 carry 10, 22, 16, 1, 1 and 0%, and the other 63 together 50%.", "These are the 8 modes with the largest shares of the heat on this mesh of 315 wavevectors, each with its number of equivalent wavevectors, its frequency, speed and lifetime, and their joint share: branch 2 at q = (0, 1/7, 0), ×2, 22 cm⁻¹, 3.1 km/s, 9.1 ps, 3.0%; branch 3 at q = (0, 0, 1/5), ×2, 45 cm⁻¹, 5.3 km/s, 2.0 ps, 2.4%; branch 2 at q = (0, 0, 1/5), ×2, 34 cm⁻¹, 3.8 km/s, 3.3 ps, 2.0%; branch 2 at q = (1/9, 0, 1/5), ×2, 32 cm⁻¹, 3.8 km/s, 3.1 ps, 1.8%; branch 3 at q = (1/9, 0, 0), ×2, 28 cm⁻¹, 3.8 km/s, 2.9 ps, 1.6%; branch 3 at q = (1/9, 0, 1/5), ×2, 45 cm⁻¹, 5.8 km/s, 1.1 ps, 1.5%; branch 3 at q = (1/9, −1/7, 0), ×2, 51 cm⁻¹, 5.6 km/s, 1.4 ps, 1.4%; branch 2 at q = (1/9, 0, 0), ×2, 17 cm⁻¹, 2.6 km/s, 5.2 ps, 1.4%. The modes nearest Γ also stand for the longer waves that the mesh misses, so their shares, and those of the lowest frequencies, depend on the mesh. The four-phonon rates are sampled at random, so the lifetime and share of a mode that is scattered mostly that way can be far off.", "It would be 56% higher without four-phonon scattering, the same with one isotope of each element, and the same by relaxation times. Tunnelling between modes gives 64% of it, or 0.79 W/(m K), which is left out of the shares of the heat above. Our own correction for the longest sound waves, which phono3py's mesh samples poorly, gives 4% of the conductivity. In grains of 100 nm, whose walls scatter every phonon, it is 1.21 W/(m K), or 98% as much. Of the heat in those grains, tunnelling aside, half is carried below 122 cm⁻¹ and nine tenths below 918, and the lowest three branches carry 45%. With the bulk crystal's tunnelling, the conductivity within such a grain is 0.79 W/(m K) along a, 1.67 along b and 1.20 along c. Tunnelling isn't calculated again for the mean values without four-phonon scattering, with one isotope of each element and in grains, but is held at 0.79 W/(m K).", "By the fitted force constants, the lowest optical mode at Γ is 77 cm⁻¹, with 85% of its kinetic energy on O (26% on O7 and 24% on O3) and 12% on S (12% on S1); and the lowest mode of the waves that double the cell, at q = (0, 1/2, 0), is 30 cm⁻¹, with 65% of its kinetic energy on O (22% on O7), 17% on S (12% on S2) and 14% on Cu. Under 40 cm⁻¹ the fit can be off by tens of cm⁻¹, and can hide a weak instability.", "At 600 K its phonons are strongly damped. Heat then also shifts their frequencies, which is left out, and can change the value by a third or more. The widths and the four-phonon share may be too high, and the conductivity too low, since the crystal has stiff bonds, with phonons up to 1408 cm⁻¹, and where such bonds swing, as in a molecular ion, this method can overstate four-phonon scattering.", "A separate calculation of its harmonic spectrum, by frozen waves, found no imaginary mode at its own wavevectors.", "The remaining notes are on the crystal's structure and ground state.", "The magnetic order is undecided, since the lowest states are too close to rank with confidence.", "Without a U, the gap in r²SCAN of a compound with moments on an open d shell can be several times too narrow."]}, "run_times": {"this_property": ["Drawing of randomly displaced supercells: 5 s on 4 vCPUs (AMD EPYC).", "r²SCAN single point, 146 runs (spin-polarised): from 10 s (69 atoms, 6 k-points) to 73 s (115 atoms, 12 k-points) on 16 vCPUs (AMD EPYC), summing to 77 min.", "PBEsol+U single point, 3 runs (23 atoms, spin-polarised): from 8 s (45 k-points) to 23 s (144 k-points) on 16 vCPUs (AMD EPYC), summing to 41 s.", "PBEsol+U single point, 2 runs (23 atoms, 24 k-points, spin-polarised, light settings): 10 to 12 s each on 4 vCPUs (AMD EPYC).", "PBEsol+U search for the lowest filling of the orbitals, 2 runs (23 atoms, 12 k-points, spin-polarised, light settings): 6 to 14 s each on 4 vCPUs (AMD EPYC).", "PBEsol+U relaxation (23 atoms, 45 k-points, spin-polarised, 10 steps): 30 s on 16 vCPUs (AMD EPYC).", "PBEsol+U single point with band energies, 2 runs (23 atoms, 144 k-points, spin-polarised): 36 s (bands at 53 k-points) and 46 s (bands at 151 k-points) on 16 vCPUs (AMD EPYC).", "PBEsol+U DFPT permittivity and Born charges with their ground state (23 atoms, 60 k-points, 96-point k-mesh for the field's response in a reduced basis, spin-polarised): 4.1 min on 16 vCPUs (AMD EPYC).", "phono3py and FourPhonon, phonon Boltzmann transport with three-phonon scattering and randomly sampled four-phonon processes, after a fit of force constants to given forces (23 atoms, 315 three-phonon q-points): 19 min on 16 vCPUs (AMD EPYC).", "Together these used 28 vCPU-hours."]}}